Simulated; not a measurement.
{"formula": "Na2LiAlH6", "space_group": "Fm-3m", "property": "Seebeck coefficient against doping and temperature", "of": {"carriers": "holes"}, "method": {"name": "Boltzmann equation at a constant relaxation time, on HSE06's bands with spin–orbit coupling, as our own script fitted them to its levels and r²SCAN's", "program": "The DFT code and BoltzTraP2 26.3.1", "known_error": "In our only tests with gaps over 1 eV in r²SCAN, on three oxides and TiCoSb, whose gaps reach 2.2 eV, it fell short of all 14 measured coefficients, typically by a third."}, "notes": ["BoltzTraP2 interpolated the bands from 152 k-points that symmetry leaves distinct, and misses further points near the edges by about 1 meV.", "Each mass is that of one parabolic band with as many holes and the same conductivity or Seebeck coefficient.", "While one sign of carrier conducts, the coefficient depends on how the relaxation time changes with energy, and not on its length. The second set of values has scattering in proportion to the density of states, which in doped crystals missed measurements by more, nearly always falling short, and sometimes had the wrong sign.", "Doping only moves the Fermi level in the static crystal's bands, which is crude at 10²¹ per cm³. Phonon drag and polarons are left out, and whether the crystal can be so doped or so heated isn't calculated.", "The remaining notes are on the crystal's structure and ground state.", "The gap in r²SCAN is typically 20 to 30% too narrow, by our tests."], "caution": "Some of these results are doubtful; see the notes after them.", "values": {"net_doping_per_cm3": [1e+18, 1e+19, 1e+20, 1e+21], "seebeck_coefficient_microvolt_per_K": {"300 K": [553, 356, 171, 50], "600 K": [646, 449, 256, 97], "900 K": [702, 504, 309, 135]}, "seebeck_coefficient_with_scattering_by_density_of_states_microvolt_per_K": {"300 K": [501, 305, 130, 29], "600 K": [594, 396, 206, 58], "900 K": [647, 449, 254, 87]}, "conductivity_over_relaxation_time_1e18_per_ohm_m_s": {"300 K": [0.046, 0.46, 4.5, 43], "600 K": [0.044, 0.44, 4.4, 42], "900 K": [0.043, 0.43, 4.3, 41]}, "fermi_level_below_the_valence_band_top_eV": {"300 K": [-0.1, -0.04, 0.04, 0.21], "600 K": [-0.26, -0.14, -0.01, 0.2], "900 K": [-0.44, -0.26, -0.07, 0.18]}, "conductivity_mass_in_electron_masses": {"300 K": [0.62, 0.62, 0.62, 0.66], "600 K": [0.64, 0.64, 0.64, 0.67], "900 K": [0.65, 0.65, 0.66, 0.69]}, "seebeck_mass_in_electron_masses": {"300 K": [1.6, 1.6, 1.6, 1.7], "600 K": [1.6, 1.6, 1.6, 1.7], "900 K": [1.7, 1.7, 1.7, 1.8]}, "highest_power_factor_over_relaxation_time_1e10_W_per_m_K2_s": {"300 K": 14, "600 K": 40, "900 K": 75}, "doping_at_that_power_factor_per_cm3": {"300 K": 2e+20, "600 K": 6e+20, "900 K": 1e+21}, "seebeck_coefficient_at_that_power_factor_microvolt_per_K": {"300 K": 127, "600 K": 127, "900 K": 135}, "gap_of_these_bands_eV": 3.79}, "structure": {"cell": {"a": 7.29}, "sites": [["Na", "8c", 0.25, 0.25, 0.25], ["Li", "4a", 0, 0, 0], ["Al", "4b", 0.5, 0.5, 0.5], ["H", "24e", 0.2617, 0, 0]], "relaxed_in": "r²SCAN", "starting_structure": "a calculated one from the Materials Project"}, "ground_state": {"method": "r²SCAN", "program": "dft", "energy_above_hull_meV_per_atom": 0, "magnetic_order": "none"}, "notes_on_the_results": {"notes": ["The bands are r²SCAN's, corrected by a fit to HSE06's own levels at 56 k-points. Near the edges the fit misses a point that is left out of it by about 1 meV, on average.", "The bands have a gap of 3.79 eV, against a gap of 3.37 eV in r²SCAN with spin–orbit coupling.", "Within 0.3 eV of their top, the valence bands have maxima at X (3 valleys). Valleys with a barrier of under 15 meV between them count as one.", "The highest power factor is sought among the dopings of 10¹⁷ to 10²¹ per cm³ that give the coefficient the carriers' own sign, and leave the Fermi level within 0.5 eV of the gap. At 900 K it is still rising at one of those limits."]}, "run_times": {"this_property": ["r²SCAN+SOC single point with band energies, 3 runs (10 atoms, 5×5×5 k-mesh): from 4 s (bands at 6 k-points) to 10 s (bands at 20 k-points) on 4 vCPUs (AMD EPYC), summing to 22 s.", "r²SCAN+SOC single point with band energies, 2 runs (10 atoms, 5×5×5 k-mesh): 6 s (bands at 73 k-points) and 8 s (bands at 89 k-points) on 16 vCPUs (AMD EPYC).", "Gaussian-process model of a hybrid's correction to the bands, 3 runs: 1 s each on 4 vCPUs (AMD EPYC), summing to 3 s.", "HSE06+SOC single point with band energies, 2 runs (10 atoms, 4×4×4 k-mesh, light settings): 22 s (bands at 28 k-points) and 23 s (bands at 20 k-points) on 16 vCPUs (AMD EPYC).", "BoltzTraP2, band interpolation and Boltzmann transport (10 atoms, 4 bands, 152 irreducible k-points): 5 s on 4 vCPUs (AMD EPYC).", "BoltzTraP2, band interpolation and search for valleys (10 atoms, 4 bands, 152 irreducible k-points): 2 s on 4 vCPUs (AMD EPYC).", "Together these used 18 vCPU-minutes."]}}